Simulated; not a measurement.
{"formula": "Na2IrCuH6", "space_group": "P-3m1", "property": "Mössbauer parameters", "of": {"nucleus": "193Ir"}, "method": {"name": "r²SCAN", "program": "dft", "known_error": "These runs use's own PAW data, which differ from the ground state's."}, "notes": ["Spin–orbit coupling is left out, which can move the gradients at and beside Ir. In our tests it moved some heavy elements' by next to nothing, and Bi's in Bi₂Se₃ by over half.", "The line was fitted to shifts from −2.26 to +0.26 mm/s, so one outside that range may be further off.", "The remaining notes are on the crystal's structure and ground state.", "The gap in r²SCAN is typically 20 to 30% too narrow, by our tests."], "structure": {"cell": {"a": 5.141, "c": 4.952}, "sites": [["Na", "2d", "1/3", "2/3", 0.1765], ["Ir", "1a", 0, 0, 0], ["Cu", "1b", 0, 0, 0.5], ["H", "6i", 0.15, 0.85, 0.7938]], "relaxed_in": "r²SCAN", "starting_structure": "a calculated one from the Alexandria database"}, "values": {"sites": {"Ir": {"isomer_shift_mm_per_s": 0.3, "quadrupole_splitting_mm_per_s": 0.42, "Vzz_1e21_V_per_m2": 2.73, "asymmetry": 0, "Vzz_axis": "along c"}}}, "ground_state": {"method": "r²SCAN", "program": "dft", "energy_above_hull_meV_per_atom": 38, "magnetic_order": "none"}, "notes_on_the_results": {"notes": ["The parameters are for atoms at rest. Velocities are for the γ ray of 73 keV. The splitting has the sign of eQVzz, for the ground level's tabulated quadrupole moment Q of +751 mb (Stone, IAEA, INDC(NDS)-0833, 2021).", "By Löwdin's projections in the DFT code, Ir's d orbitals hold 8.17 electrons, and dxy + dx²−y² − (dxz + dyz)/2 − dz² is +0.18, with z along the axis of Vzz. These counts move charge from anions to cations, so they compare only between sites with like neighbours, and to about 0.03 electron. A positive imbalance makes Vzz more positive, but uneven p orbitals, which aren't counted, often outweigh it.", "The isomer shift is against Ir metal, from the density at the nucleus by a straight line that is fitted to the measured shifts of 7 sites. So few sites make the known error itself unsure, and five of them are complex ions, which we calculated in salts of our own choice."]}, "run_times": {"this_property": ["r²SCAN single point with electric field gradients (10 atoms, 486 k-points): 11 s on 4 vCPUs (Intel Xeon).", "r²SCAN single point (10 atoms, 486 k-points): 13 s on 4 vCPUs (Intel Xeon).", "Together these used 96 vCPU-seconds."]}}